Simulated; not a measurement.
{"formula": "Sr4Al6WO16", "space_group": "I-43m", "property": "lattice thermal conductivity", "of": {"temperature_K": 300}, "method": {"name": "harmonic phonons by finite displacements in r²SCAN", "program": "Our DFT code for the forces and phonopy 4.13 for the interpolation, with our own scripts for the force constants and sums", "known_error": "In our tests of r²SCAN, 11 of 136 crystals with a measured structure had an imaginary mode, and in 7 crystals whose lowest mode was at 20i to 73i cm⁻¹, VASP's lay within 9 cm⁻¹ of it."}, "notes": ["The values leave out spin–orbit coupling.", "The remaining notes are on the crystal's structure and ground state.", "In a wide-gap oxide of Ti, V, Nb, Ta, Mo or W, the gap in r²SCAN is typically 0 to 15% below the measured edge of absorption, by our tests."], "caution": "Some of these results are doubtful; see the notes after them.", "values": {"conductivity_W_per_m_K": null}, "structure": {"cell": {"a": 9.533}, "sites": [["Sr", "8c", 0.2469, 0.2469, 0.2469], ["Al", "12d", 0.25, 0.5, 0], ["W", "2a", 0, 0, 0], ["O", "8c", 0.3927, 0.3927, 0.3927], ["O", "24g", 0.1583, 0.1583, 0.4965]], "relaxed_in": "r²SCAN", "starting_structure": "a calculated one from the Materials Project"}, "ground_state": {"method": "r²SCAN", "program": "our DFT code", "energy_above_hull_meV_per_atom": 22, "magnetic_order": "none"}, "notes_on_the_results": {"notes": ["No conductivity was calculated, since the Boltzmann equation needs every phonon to be real.", "There are imaginary modes at 3 of the 3 wavevectors that were calculated. The lowest calculated mode is 81i cm⁻¹ at N. It has 95% of its kinetic energy on O. O moves furthest. So the crystal would distort at 0 K, unless zero-point motion prevents it. Heat can make such a structure stable, which harmonic phonons can't show."]}, "run_times": {"this_property": ["Our DFT code, r²SCAN single point (27 atoms, 32 k-points): 24 s on 4 vCPUs (AMD EPYC).", "Our DFT code, r²SCAN single point, 39 runs: from 10 s (27 atoms, 32 k-points) to 38 s (54 atoms, 16 k-points) on 16 vCPUs (AMD EPYC), summing to 15 min.", "Our DFT code, r²SCAN DFPT permittivity and Born charges with their ground state (27 atoms, 3×3×3 k-mesh, further k-points of its own for the field's response): 12 s on 16 vCPUs (AMD EPYC).", "phonopy, phonon spectrum and thermal properties from given force constants (27 atoms): 6 s on 4 vCPUs (Intel Xeon).", "phonopy, phonon density of states from given force constants (27 atoms): 2 s on 4 vCPUs (Intel Xeon).", "Together these used 4.0 vCPU-hours."]}}